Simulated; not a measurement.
{"formula": "Cu3Au4Ga", "space_group": "Cmmm", "property": "plasma frequency and Fermi velocity", "method": {"name": "r²SCAN", "program": "The DFT code and BoltzTraP2 26.3.1", "known_error": "In our tests on 28 metals, its plasma frequencies missed the measured ones by 13% in the median and were mostly too high, most of all in the magnets Fe and FeSn, at 1.7 and 2.6 times the measured."}, "notes": ["BoltzTraP2 interpolated the bands from 5175 irreducible k-points. The sums over the Fermi surface are at 300 K, without spin–orbit coupling. The plasma frequency is Drude's, unscreened. All electrons are taken to have one mean free path λ, which isn't calculated. Correlations that make electrons heavier are left out."], "values": {"plasma_frequency_eV": 6.19, "rms_fermi_velocity_1e5_m_per_s": 9.01, "resistivity_times_mean_free_path_1e-16_ohm_m2": 12.2, "lowest_plasma_frequency_eV": 5.42, "highest_plasma_frequency_eV": 6.79, "resistivity_times_mean_free_path_along_best_axis_1e-16_ohm_m2": 9.44, "resistivity_times_mean_free_path_along_worst_axis_1e-16_ohm_m2": 16.5}, "structure": {"cell": {"a": 4.089, "b": 22.091, "c": 2.811}, "sites": [["Cu", "2a", 0, 0, 0], ["Cu", "4j", 0, 0.2192, 0.5], ["Au", "4i", 0, 0.3259, 0], ["Au", "4j", 0, 0.0998, 0.5], ["Ga", "2c", 0.5, 0, 0.5]], "relaxed_in": "r²SCAN", "starting_structure": "a calculated one from the Alexandria database"}, "ground_state": {"method": "r²SCAN", "program": "dft", "energy_above_hull_meV_per_atom": 70, "magnetic_order": "none"}, "notes_on_the_results": {"notes": ["The plasma frequency is 6.79 eV along c, 6.30 along a and 5.42 along b, with a root mean square of 6.19. On their own k-mesh, these sums have 0.29 states per eV and atom at the Fermi level.", "The resistivity times λ is 9.44 × 10⁻¹⁶ Ω m² along c, 12.7 along a and 16.5 along b, with a harmonic mean of 12.2.", "The remaining notes are on the crystal's structure and ground state.", "Another structure of this formula, one from Alexandria in space group Pmma, lies 49 meV per atom below the crystal."]}, "run_times": {"this_property": ["r²SCAN single point with band energies (8 atoms, 336 k-points, bands at 130 k-points): 16 s on 4 vCPUs (AMD EPYC).", "r²SCAN single point with band energies, 13 runs (8 atoms, 336 k-points): from 10 s (bands at 320 k-points) to 36 s (bands at 1,035 k-points) on 16 vCPUs, summing to 4.4 min.", "BoltzTraP2, band interpolation and Boltzmann transport, 4 runs (8 atoms, 7 bands): from 13 s (280 irreducible k-points) to 28 s (1,863 irreducible k-points) on 4 vCPUs (AMD EPYC), summing to 69 s.", "BoltzTraP2, band interpolation and Boltzmann transport (8 atoms, 7 bands, 5,175 irreducible k-points): 95 s on 32 vCPUs (Intel Xeon).", "Together these used 2.1 vCPU-hours."]}}